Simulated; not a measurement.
{"formula": "Li4Cu3Mn(PO4)4", "space_group": "Pm", "property": "electric field gradients and quadrupole couplings", "method": {"name": "r²SCAN+U (U = 3 eV on Cu and 1.7 eV on Mn)", "program": "dft", "known_error": "In our tests on 74 crystals, none a known magnet or with a U, 83 quadrupole couplings lay typically 10% from the measured ones, but small ones can be far off, and in four salts with nearly degenerate d orbitals Fe's Mössbauer splittings were mostly 1.6 to 3 times too large."}, "notes": ["The gradients are for atoms at rest. Vzz is the tensor's principal value of largest size. A coupling is the size of eQVzz/h, for the isotope's tabulated quadrupole moment Q (Stone, IAEA, INDC(NDS)-0833, 2021). A site's number counts its element's sites in the structure's order.", "The gradients are those of the magnetic state, whose order, uneven filling of the orbitals or slight distortion can give a site a gradient or an asymmetry that the structure's symmetry forbids. Where it makes a site's atoms differ, the largest is given. An NQR line leaves out the hyperfine field of that order, which would split it.", "The remaining notes are on the crystal's structure and ground state.", "In our tests on ten oxides and oxychlorides of divalent Cu, the gap in r²SCAN with a U missed measured ones by 0.4 eV on average, and was from 1.0 too narrow to 0.4 too wide.", "r²SCAN+U can choose the wrong magnetic order, or give one to a crystal that really has none.", "Where Cu is beyond divalent, the gap and the moments can be false: r²SCAN with a U gave both to LaCuO₃, whose films are paramagnetic metals (Wang et al., arXiv:2504.07369, 2025)."], "caution": "The crystal's structure or ground state is in some doubt; see the notes after the results.", "values": {"sites": {"Li1": {"Vzz_1e21_V_per_m2": 0.06, "asymmetry": 0.55, "isotope": "7Li", "quadrupole_coupling_size_MHz": 0.058, "highest_NQR_line_MHz": 0.03}, "Li2": {"Vzz_1e21_V_per_m2": 0.087, "asymmetry": 0.33, "isotope": "7Li", "quadrupole_coupling_size_MHz": 0.084, "highest_NQR_line_MHz": 0.043}, "Cu1": {"Vzz_1e21_V_per_m2": 21.8, "asymmetry": 0.51, "Vzz_axis": "towards a neighbouring O", "isotope": "63Cu", "quadrupole_coupling_size_MHz": 116, "highest_NQR_line_MHz": 60.5}, "Cu2": {"Vzz_1e21_V_per_m2": 22.7, "asymmetry": 0.65, "Vzz_axis": "towards a neighbouring O", "isotope": "63Cu", "quadrupole_coupling_size_MHz": 121, "highest_NQR_line_MHz": 64.4}, "Cu3": {"Vzz_1e21_V_per_m2": 23.2, "asymmetry": 0.52, "Vzz_axis": "towards a neighbouring O", "isotope": "63Cu", "quadrupole_coupling_size_MHz": 124, "highest_NQR_line_MHz": 64.5}, "Mn": {"Vzz_1e21_V_per_m2": 3.98, "asymmetry": 0.34, "isotope": "55Mn", "quadrupole_coupling_size_MHz": 31.7, "highest_NQR_line_MHz": 9.32}, "P1": {"Vzz_1e21_V_per_m2": 0.74, "asymmetry": 0.09}, "P2": {"Vzz_1e21_V_per_m2": 0.85, "asymmetry": 0.36}, "P3": {"Vzz_1e21_V_per_m2": -1.39, "asymmetry": 0.09}, "P4": {"Vzz_1e21_V_per_m2": 0.77, "asymmetry": 0.36}, "O1": {"Vzz_1e21_V_per_m2": 8.82, "asymmetry": 0.78, "isotope": "17O", "quadrupole_coupling_size_MHz": 5.46, "highest_NQR_line_MHz": 1.5}, "O2": {"Vzz_1e21_V_per_m2": 9.14, "asymmetry": 0.78, "isotope": "17O", "quadrupole_coupling_size_MHz": 5.66, "highest_NQR_line_MHz": 1.55}, "O3": {"Vzz_1e21_V_per_m2": 8.71, "asymmetry": 0.69, "isotope": "17O", "quadrupole_coupling_size_MHz": 5.39, "highest_NQR_line_MHz": 1.5}, "O4": {"Vzz_1e21_V_per_m2": 8.69, "asymmetry": 0.75, "isotope": "17O", "quadrupole_coupling_size_MHz": 5.38, "highest_NQR_line_MHz": 1.48}, "O5": {"Vzz_1e21_V_per_m2": 8.73, "asymmetry": 0.74, "isotope": "17O", "quadrupole_coupling_size_MHz": 5.4, "highest_NQR_line_MHz": 1.49}, "O6": {"Vzz_1e21_V_per_m2": 8.37, "asymmetry": 0.31, "isotope": "17O", "quadrupole_coupling_size_MHz": 5.18, "highest_NQR_line_MHz": 1.52}, "O7": {"Vzz_1e21_V_per_m2": 8.4, "asymmetry": 0.76, "isotope": "17O", "quadrupole_coupling_size_MHz": 5.2, "highest_NQR_line_MHz": 1.43}, "O8": {"Vzz_1e21_V_per_m2": 8.2, "asymmetry": 0.48, "isotope": "17O", "quadrupole_coupling_size_MHz": 5.08, "highest_NQR_line_MHz": 1.46}, "O9": {"Vzz_1e21_V_per_m2": 8.43, "asymmetry": 0.2, "isotope": "17O", "quadrupole_coupling_size_MHz": 5.22, "highest_NQR_line_MHz": 1.55}, "O10": {"Vzz_1e21_V_per_m2": 8.83, "asymmetry": 0.41, "isotope": "17O", "quadrupole_coupling_size_MHz": 5.47, "highest_NQR_line_MHz": 1.59}, "O11": {"Vzz_1e21_V_per_m2": 8.53, "asymmetry": 0.44, "isotope": "17O", "quadrupole_coupling_size_MHz": 5.28, "highest_NQR_line_MHz": 1.53}, "O12": {"Vzz_1e21_V_per_m2": 8.73, "asymmetry": 0.48, "isotope": "17O", "quadrupole_coupling_size_MHz": 5.4, "highest_NQR_line_MHz": 1.56}}}, "structure": {"cell": {"a": 4.706, "b": 6.105, "c": 9.929, "beta": 91.06}, "sites": [["Li", "2c", 0, 0.2527, 0], ["Li", "2c", 0.4902, 0.2538, 0.5149], ["Cu", "1a", 0.5515, 0, 0.2229], ["Cu", "1a", 0.9407, 0, 0.7242], ["Cu", "1b", 0.4428, 0.5, 0.7948], ["Mn", "1b", 0.0291, 0.5, 0.2904], ["P", "1a", 0.081, 0, 0.4149], ["P", "1a", 0.4209, 0, 0.9132], ["P", "1b", 0.5774, 0.5, 0.0965], ["P", "1b", 0.9063, 0.5, 0.6112], ["O", "1a", 0.1794, 0, 0.565], ["O", "1a", 0.3174, 0, 0.0612], ["O", "1a", 0.7474, 0, 0.905], ["O", "1a", 0.7547, 0, 0.4008], ["O", "1b", 0.2339, 0.5, 0.6173], ["O", "1b", 0.2542, 0.5, 0.0974], ["O", "1b", 0.6954, 0.5, 0.9516], ["O", "1b", 0.7854, 0.5, 0.4658], ["O", "2c", 0.2201, 0.2025, 0.3504], ["O", "2c", 0.2817, 0.2021, 0.8461], ["O", "2c", 0.7155, 0.2997, 0.1687], ["O", "2c", 0.776, 0.2968, 0.6793]], "relaxed_in": "r²SCAN+U (U = 3 eV on Cu and 1.7 eV on Mn)", "starting_structure": "a calculated one from the Materials Project"}, "ground_state": {"method": "r²SCAN+U", "program": "dft", "energy_above_hull_meV_per_atom": 12, "magnetic_order": "ferrimagnetic", "kind_of_order_is_decided_in_this_method": false}, "notes_on_the_results": {"notes": ["By Löwdin's projections, Cu1's d orbitals hold 9.22 electrons, and dxy + dx²−y² − (dxz + dyz)/2 − dz² is +0.68, with z along the axis of Vzz; Cu2's d orbitals hold 9.22 electrons, and dxy + dx²−y² − (dxz + dyz)/2 − dz² is +0.64, with z along the axis of Vzz; Cu3's d orbitals hold 9.21 electrons, and dxy + dx²−y² − (dxz + dyz)/2 − dz² is +0.67, with z along the axis of Vzz. These counts move charge from anions to cations, so they compare only between sites with like neighbours, and to about 0.03 electron. A positive imbalance makes Vzz more positive, but uneven p orbitals, which aren't counted, often outweigh it.", "The remaining notes are on the crystal's structure and ground state.", "The magnetic order is undecided, since the lowest states are too close to rank with confidence.", "In rougher runs, whose k-points may differ, another magnetic order lies only 1.9 meV per Cu or Mn atom above the one that is given, and has a gap in r²SCAN+U that is about 0.3 eV wider.", "The electrons with a U may settle in several states, and this is the lowest that a search found in this cell."]}, "run_times": {"this_property": ["r²SCAN+U single point with electric field gradients (28 atoms, 140 k-points, spin-polarised): 1.8 min on 16 vCPUs (Intel Xeon).", "r²SCAN+U single point (28 atoms, 140 k-points, spin-polarised): 1.9 min on 16 vCPUs (Intel Xeon).", "Together these used 59 vCPU-minutes."]}}